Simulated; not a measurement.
{"formula": "Mg2CuIn", "space_group": "P6_3/mmc", "property": "plasma frequency and Fermi velocity", "method": {"name": "r²SCAN", "program": "The DFT code and BoltzTraP2 26.3.1", "known_error": "In our tests on 28 metals, its plasma frequencies missed the measured ones by 13% in the median and were mostly too high, most of all in the magnets Fe and FeSn, at 1.7 and 2.6 times the measured."}, "notes": ["BoltzTraP2 interpolated the bands from 1848 irreducible k-points. The sums over the Fermi surface are at 300 K, without spin–orbit coupling. The plasma frequency is Drude's, unscreened. All electrons are taken to have one mean free path λ, which isn't calculated. Correlations that make electrons heavier are left out."], "structure": {"cell": {"a": 4.565, "c": 8.483}, "sites": [["Mg", "4f", "1/3", "2/3", 0.5774], ["Cu", "2c", "1/3", "2/3", 0.25], ["In", "2b", 0, 0, 0.25]], "relaxed_in": "r²SCAN", "starting_structure": "a calculated one from the Alexandria database"}, "values": {"plasma_frequency_eV": 5.6, "rms_fermi_velocity_1e5_m_per_s": 9.37, "resistivity_times_mean_free_path_1e-16_ohm_m2": 15.7, "lowest_plasma_frequency_eV": 4.47, "highest_plasma_frequency_eV": 6.09, "resistivity_times_mean_free_path_along_best_axis_1e-16_ohm_m2": 14.2, "resistivity_times_mean_free_path_along_worst_axis_1e-16_ohm_m2": 20.2}, "ground_state": {"method": "r²SCAN", "program": "dft", "energy_above_hull_meV_per_atom": 42, "magnetic_order": "none"}, "notes_on_the_results": {"notes": ["The plasma frequency is 6.09 eV in the ab plane and 4.47 along c, with a root mean square of 5.60. On their own k-mesh, these sums have 0.26 states per eV and atom at the Fermi level.", "The resistivity times λ is 14.2 × 10⁻¹⁶ Ω m² in the ab plane and 20.2 along c, with a harmonic mean of 15.7."]}, "run_times": {"this_property": ["r²SCAN single point with band energies, 2 runs (8 atoms, 405 k-points): 10 s (bands at 56 k-points) and 23 s (bands at 135 k-points) on 4 vCPUs (AMD EPYC).", "r²SCAN single point with band energies, 7 runs (8 atoms, 405 k-points): from 6 s (bands at 320 k-points) to 21 s (bands at 1,848 k-points) on 16 vCPUs (AMD EPYC), summing to 72 s.", "BoltzTraP2, band interpolation and Boltzmann transport, 5 runs (8 atoms, 7 bands): from 14 s (56 irreducible k-points) to 37 s (1,848 irreducible k-points) on 4 vCPUs (Intel Xeon), summing to 1.7 min.", "Together these used 28 vCPU-minutes."]}}